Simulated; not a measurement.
{"formula": "Ba2InSbO6", "space_group": "Fm-3m", "property": "point defect", "of": {"defect": "La on Ba's site"}, "method": {"name": "HSE06 supercell at one k-point, with the atoms held where r²SCAN left them after a search in PBEsol, and corrected for its size", "program": "VASP 6.6.1, with our DFT code for the band gap and the permittivities, and pydefect 0.10.1 for the correction", "known_error": "Twenty donors' levels were 0.13 eV from measured ones on average, but the eight deeper than 0.1 eV were 0.3 off and the worst 1.2."}, "notes": ["Charges from +1 to −1 were calculated, in a supercell of 60 atoms whose images lie 10.2 Å apart. There, at one mean-value k-point, away from Γ, VASP relaxed nine defect structures with PBEsol, and then, with r²SCAN, the best at each charge that the defect held. A relaxation stops, often at its first step in the second functional, once it is predicted to gain under 4 meV more in the first or 8 meV in the second, and that gain is counted. One that runs out of steps may have up to 50 meV left. The size correction (after Kumagai and Oba) uses a static permittivity of 18.2.", "Only the nearest neighbours are listed, so longer bonds may be left out.", "The remaining notes are on the crystal's structure and ground state.", "The gap of an oxide of Zn, Cd, In or tetravalent Sn in r²SCAN is often half the real one."], "caution": "Some of these results are doubtful; see the notes after them.", "values": {"host_band_gap_eV": 2.62, "stable_charges": [1, 0], "transition_levels": [{"charges": "+1/0", "above_valence_band_eV": 2.62, "below_conduction_band_eV": 0.0, "kind": "shallow donor"}]}, "structure": {"cell": {"a": 8.291}, "sites": [["Ba", "8c", 0.25, 0.25, 0.25], ["In", "4a", 0, 0, 0], ["Sb", "4b", 0.5, 0.5, 0.5], ["O", "24e", 0.26, 0, 0]], "relaxed_in": "r²SCAN", "starting_structure": "a calculated one from the Materials Cloud three-dimensional crystals database, as copied in the data set Massive Atomic Diversity"}, "ground_state": {"method": "r²SCAN", "program": "our DFT code", "energy_above_hull_meV_per_atom": 0, "magnetic_order": "none"}, "notes_on_the_results": {"notes": ["VASP then ran HSE06 on two of the defect's structures and on the perfect cell, with the atoms held. Those are the states that were stable in r²SCAN or might become so, with any other spin that lay lowest in PBEsol but that neither of the two could hold, and the hybrid hasn't tested any other charge. The valence-band top is the perfect cell's highest level, moved by r²SCAN's step from its k-point to the true top, and the gap of 2.6 eV is HSE06's by our DFT code. These values leave out spin–orbit coupling, which hardly changes the ground state's gap.", "As the Fermi level rises through the gap, the defect's charge goes from +1 to 0. (+1/0) is shallow: no deeper state of its electron was found, and a hydrogen-like model with a calculated band mass of 0.21 free-electron masses binds it by under 0.01 eV. No negative state was found to be stable in the gap.", "Counting from the valence-band top, the study from r²SCAN's energies, in the same gap, has (+1/0) shallow, under 0.01 eV from the conduction-band bottom by a hydrogen-like model.", "At a charge of +1, it has 12 O at 2.76 to 2.89 Å, where Ba had 12 O at 2.93 Å.", "In HSE06 some of the charge is in a band at a charge of 0, so that state is left out.", "Where La has a partly filled d or f shell, its levels are less sure, since its structures and spins come from semilocal functionals, and a hybrid too can misplace such a shell. At a charge of −1 the extra electrons spread widely from each of the search's usual starting structures that settled in PBEsol, whose conduction band lies too low. So three distorted starting structures were relaxed again at a k-point where that band lies 1.40 eV higher. None gave a settled structure with those electrons localised in the gap. A DX centre isn't ruled out.", "These further numbers aren't settled. A state at a charge of 0 isn't counted, since some of the charge is in a band. If it is counted, then by HSE06's own states, at +1 and 0, (+1/0) lies 1.05 eV inside the conduction band. The energy of so spread an electron depends on the cell. At its one k-point, the perfect crystal's lowest empty level lies 1.14 eV above the conduction-band bottom, and the electron gains up to 0.15 eV by exchange with itself.", "A shallow level's depth isn't the hybrid's own, since the model takes its mass and permittivity from the study in r²SCAN. HSE06 often makes so wide a gap too narrow, by a few tenths of an eV or, in the widest, by over 2 eV, so levels may lie further from one edge or both than is given, and one just inside the true gap may be missed."]}, "run_times": {"this_property": ["Our DFT code, HSE06 single point (10 atoms, 4×4×4 k-mesh): 19 s on 16 vCPUs (AMD EPYC).", "Our DFT code, r²SCAN single point with band energies (10 atoms, 5×5×5 k-mesh, bands at 4 k-points): 6 s on 4 vCPUs (AMD EPYC).", "Our DFT code, r²SCAN DFPT Γ-point phonons, permittivity and Born charges with their ground state (10 atoms, 5×5×5 k-mesh, further k-points of its own for the field's response): 25 s on 16 vCPUs (AMD EPYC).", "pydefect, finite-size charge corrections, 9 runs: 2 to 3 s each on 4 vCPUs (AMD EPYC), summing to 19 s.", "Its runs, timed or not, include those on the perfect crystal, and the semilocal search for the defect's structures."]}}